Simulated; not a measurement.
{"formula": "YF3", "space_group": "Pnma", "property": "point defect", "of": {"defect": "interstitial Cu"}, "method": {"name": "HSE06 supercell at one k-point, with the atoms relaxed from where r²SCAN left them after a search in PBEsol, and corrected for its size, with r²SCAN's changes of energy in a larger supercell of 192 atoms", "program": "VASP 6.6.1, with our DFT code for the band gap and the permittivities, and pydefect 0.10.1 for the correction", "known_error": "This sort of defect wasn't checked systematically, but donors' levels deeper than 0.1 eV were 0.3 eV from measured ones on average, and anion vacancies' 0.5 eV; those tests had no larger supercell and no relaxation in the hybrid."}, "notes": ["Charges from +3 to −3 were calculated, in a supercell of 96 atoms whose images lie 10.3 Å apart. There, at one mean-value k-point, away from Γ, VASP relaxed 40 defect structures with PBEsol, and then, with r²SCAN, the best at each charge that the defect held. A relaxation stops, often at its first step in the second functional, once it is predicted to gain under 4 meV more in the first or 8 meV in the second, and that gain is counted. One that runs out of steps may have up to 50 meV left. The size correction (after Kumagai and Oba) uses a static permittivity of 9.2 to 14.1 by axis.", "The study in r²SCAN has these doubts. A charge more negative than −1 would be unusual for this defect, and isn't counted. Its last electrons may be trapped on the host's atoms beside it. Whether a charge more negative than −1 is stable isn't known, since that turns on an energy that this method can't give. The hybrid started only from its structures, so a level beside a charge of −2 isn't settled here either.", "Where Cu has a partly filled d or f shell, its levels are less sure, since its starting structures and spins are r²SCAN's, and a hybrid too can misplace such a shell.", "The remaining notes are on the crystal's structure and ground state.", "The gap of a halide in r²SCAN is typically 25 to 35% too narrow, by our tests."], "caution": "Some of these results are doubtful; see the notes after them.", "structure": {"cell": {"a": 6.378, "b": 6.862, "c": 4.375}, "sites": [["Y", "4c", 0.1311, 0.25, 0.0621], ["F", "4c", 0.4775, 0.25, 0.912], ["F", "8d", 0.1653, 0.5632, 0.8798]], "relaxed_in": "r²SCAN", "starting_structure": "a measured one from the Crystallography Open Database"}, "values": {"host_band_gap_eV": 10.25, "stable_charges": [3, 2, 1, -1], "further_charges_may_be_stable": true, "transition_levels": [{"charges": "+3/+2", "above_valence_band_eV": 1.15, "below_conduction_band_eV": 9.1}, {"charges": "+2/+1", "above_valence_band_eV": 4.46, "below_conduction_band_eV": 5.79}, {"charges": "+1/-1", "above_valence_band_eV": 7.74, "below_conduction_band_eV": 2.51}], "capture_of_a_carrier": {"charge_before": 2, "captures": "electron", "zero_phonon_line_eV": 5.79, "relaxation_energy_eV": 2.0, "mean_phonon_energy_meV": 58, "huang_rhys_factor": 34.5, "classical_barrier_to_nonradiative_capture_eV": 1.79, "emission_peak_if_radiative_eV": 3.79, "emission_width_at_300_K_eV": 0.89}}, "ground_state": {"method": "r²SCAN", "program": "our DFT code", "energy_above_hull_meV_per_atom": 0, "magnetic_order": "none"}, "notes_on_the_results": {"notes": ["VASP then relaxed the perfect cell and seven of the defect's structures in HSE06, on the same lattice. The perfect cell's atoms moved by up to 0.02 Å, which gained 0.03 eV, and the defect's structures were given the same moves beforehand. The valence-band top is the perfect cell's highest level, moved by r²SCAN's step from its k-point to the true top. The gap of 10.25 eV is HSE06's by our DFT code on r²SCAN's structure, less the 0.01 eV by which relaxing narrowed it at the cell's k-point.", "With r²SCAN, VASP also relaxed the states that are stable or nearly so in a larger supercell, of 192 atoms whose images lie 13.7 Å apart, and corrected them likewise. That changed their energies by −0.24 eV at +3, −0.04 eV at +2, −0.02 eV at +1, −0.01 eV at 0, +0.05 eV at −1, +0.12 eV at −2 and +0.07 eV at −3. HSE06 wasn't run in that cell, and its energies at those charges are given the same changes. A still larger cell might move a level by up to as much again, either way.", "As the Fermi level rises through the gap, the defect's charge seems to go from +3 to +2, then +1, then −1, then −2, then −3. (+3/+2) lies 1.15 eV above the valence-band top and 9.10 eV below the conduction-band bottom. (+2/+1) lies 4.46 eV above the valence-band top and 5.79 eV below the conduction-band bottom. (+1/−1) lies 7.74 eV above the valence-band top and 2.51 eV below the conduction-band bottom. It takes more than one electron at once (negative U), and there the charge 0 lies 0.23 eV higher. (−1/−2) isn't settled, and came out 8.98 eV above the valence-band top and 1.27 eV below the conduction-band bottom. (−2/−3) isn't settled, and came out 9.10 eV above the valence-band top and 1.14 eV below the conduction-band bottom.", "Counting from the valence-band top, the study from r²SCAN's energies, in HSE06's gap of 10.26 eV on r²SCAN's structure, has (+3/+2) at 1.53 eV; (+2/+1) at 4.32 eV; (+1/−1) at 7.61 eV; (−1/−2) at 8.79 eV; (−2/−3) at 9.04 eV. Not all of that study's levels are settled.", "At a charge of +1, it has 5 F at 1.95 to 2.12 Å. At a charge of +2, with one unpaired electron and 80% of the atoms' spin on one Cu, it has 6 F at 1.86 to 2.16 Å. At a charge of −1, it has 4 F at 2.14 to 2.55 Å, and one F atom has moved 1.4 Å away from it. At a charge of +3, with two unpaired electrons and 60% of the atoms' spin on one Cu, it has 6 F at 1.84 to 1.88 Å. At a charge of −2, with one unpaired electron and 37% of the atoms' spin on one Y, it has 4 F at 2.43 to 2.53 Å and 3 Y at 2.57 to 2.72 Å, and 2 F atoms have moved 2.1 to 2.6 Å off their sites.", "The defect's own relaxation in HSE06 gained 0.05 eV at +3, 0.02 eV at +2, 0.01 eV at +1, 0.02 eV at 0, 0.02 eV at −1, 0.03 eV at −2 and 0.04 eV at −3.", "At a charge of +2 the defect can capture an electron from the conduction-band bottom, which frees 5.79 eV. The atoms then move, by 4.2 amu^½ Å in mass-weighted distance, and give 2.00 eV to phonons, so the emission peaks at 3.79 eV. Of that relaxation, 0.60 eV is the correction for the cell's size, mostly for the ions' polarisation beyond it. The motion and its forces are only those within the cell. By the forces that set off that motion, the phonons' mean energy is 58 meV, and so the Huang–Rhys factor is 35. That makes the band 0.80 eV wide at half its height in the cold, and 0.89 eV at 300 K. The two states' parabolas cross 1.8 eV up, which is the classical barrier to capture without light. Any error in HSE06's gap passes into these energies. Stiff modes rule the phonons' mean energy, so the Huang–Rhys factor is a lower bound. In our one test, HSE06 put the emission of C in GaN 0.6 eV too low.", "No charge more positive than +3 was calculated, though it may reach one, so a level may be missing. Each charge's spin was chosen in PBEsol, at a k-point that splits degenerate levels, so a higher one may be the true one. Only its likeliest places were calculated, so a lower one may have been missed. Only the nearest neighbours are listed, so longer bonds may be left out.", "In the study in r²SCAN, the last hole at a charge of +3 is bound hardly more deeply, if at all, than one that traps itself in the perfect crystal, which gains 1.57 eV with its self-interaction avoided. So it may belong or pass to the host, and that charge may not be stable. HSE06 often makes so wide a gap too narrow, by a few tenths of an eV or, in the widest, by over 2 eV, so levels may lie further from one edge or both than is given, and one just inside the true gap may be missed."]}, "run_times": {"this_property": ["Our DFT code, r²SCAN single point (16 atoms, 48 k-points): 14 s on 4 vCPUs (Intel Xeon).", "Our DFT code, HSE06 single point with band energies (16 atoms, 45 k-points, bands at 8 k-points): 62 s on 16 vCPUs (AMD EPYC).", "Our DFT code, r²SCAN single point with band energies (16 atoms, 108 k-points, bands at 4 k-points): 7 s on 4 vCPUs (AMD EPYC).", "Our DFT code, r²SCAN DFPT Γ-point phonons, permittivity and Born charges with their ground state (16 atoms, 48 k-points, further k-points of its own for the field's response): 24 s on 16 vCPUs (AMD EPYC).", "pydefect, finite-size charge corrections, 58 runs: 2 to 7 s each on 4 vCPUs (AMD EPYC), summing to 2.3 min.", "Its runs, timed or not, include those on the perfect crystal, and the semilocal search for the defect's structures."]}}